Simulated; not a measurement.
{"film": "Mo", "face": "Mo(110)", "precursor": "MoF5", "co_reactants": ["(CH3)2NNH2"], "about": "A calculated cycle of thermal atomic layer deposition (ALD), in growth on one face of the film itself, so it says nothing of nucleation on another material. Its values are calculated, and use a measurement only where they say so. The precursor and the process may never have been tried, and volatility wasn't calculated. * marks an adsorbed species, (g) a gas and (s) a solid. Formulas show which atoms are joined, and no multiple bonds.", "caveat": "In rev-vdW-DF2's tests of this slab with Cl, CO and an adatom, a finer k-mesh than the energies' moved an energy of adsorption by up to 0.03 eV (1.5%), a wider cell (where the site was the same) by 0.02 eV (0.8%), and more held layers by 0.02 eV (0.9%), where the percentages are of those energies' mean size.", "series": ["Thermal ALD on Mo(110) with (CH3)2NNH2, in which the metal's precursor changes", "Thermal ALD on Mo(110) from MoF5, in which the co-reactant changes", "Thermal ALD from MoF5 and (CH3)2NNH2, in which the film or its face changes"], "conditions": "MoF5 at 10 Pa for 2 s, then (CH3)2NNH2 at 100 Pa for 10 s, each followed by 5 s in vacuum. Single MoF5 units are in equilibrium with larger molecules, which are taken to land as such units with no barrier.", "method": {"slab": "The slab was cut from the crystal at rev-vdW-DF2's lattice (a = 3.149 Å), and is 6.7 Å thick, with its lowest 50% of atoms held.", "dft": "Plane-wave PAW DFT in our DFT code. Each adsorbed fragment and each step was calculated alone on a slab about 11 to 14 Å wide. Learned potentials proposed poses and paths, and rev-vdW-DF2 gave the structures and the adsorbates' harmonic vibrations. r²SCAN+rVV10, optB88-vdW and RPBE are single points on those. optB88-vdW is close kin to rev-vdW-DF2, so their agreement shows little. RPBE has no dispersion, and can leave a molecule unbound on those structures, which acts as a false barrier to its landing, so its kinetics means little for bulky precursors.", "network": "The steps were listed by rule: the loss of each ligand, the scissions of small fragments, chosen transfers of H and of ligands, and the ways to volatile products. A step outside that list may be faster. A metal complex or silane that any of our cycles doses is taken only in the pose in which it lands, even where a step makes it on the face. Some have a form that is lower by 0.2 to about 2 eV, so such a step can be far too slow. A larger ligand breaks down only by the one or two routes that a rough search with the learned potential PET-MAD found easiest, and takes H in one order. That choice matters: for one Ru precursor, adding other cycles' carbon fragments cut the growth 7 to 600 times, and the precursor's own deposition thousands of times.", "rates": "Harmonic transition-state theory, on the adsorbates' own modes less a saddle's lowest, with those under 50 cm⁻¹ raised to that, and ideal gases with their full entropy. There's no tunnelling, and equivalent paths count once. Diffusion and a molecule's landing in its adsorbed state are assumed to have no barrier. An atom joins or leaves a solid, with no barrier, as a bare adatom. On a flat face a lone one usually lies well above the solid, so the last ligand may leave more easily at a real step or island. A metal atom can also do so with one of the face's O, as at a kink, and in a further run with one halogen. Either can give etching, which may or may not be real. Where DFT's layers of a compound film's own elements, or of Al or Zn, gather into islands, atoms also pass straight between those and the solids, which can speed etching as well as growth, though a step's values are a lone adatom's. Other atoms first have to leave theirs.", "simulation": "Our own mean-field rate equations, with 15 sites a nm² and nothing fitted to measurements, ran from the clean face for up to 100 cycles. Residues can go on building up for thousands, so even a growth that isn't marked as still changing may later fall, or stop. By-products never return, one with a metal, Si or B but no C or H leaves no faster than its vapour pressure in that functional allows (where it isn't also a reactant, and the calculated solids and 100 Pa of O2 can make it up; RPBE's is often many powers of ten above the others', and can give false etching), and the face keeps its structure. In a cycle, residues stay on top and block the face, and a solid that their chemical potentials favour is only noted. The precursor was also run by itself, on the steps that all its cycles on this face share, and once more with its metal's carbides, nitrides, oxides and phosphides free to grow and one atomic layer of the film within reach. Any carbon of its own can also become graphite, with no barrier, in a third such run, and in no other. In those three its own O, and its N except on a nitride, are crowded as its other fragments are. No other solid has a surface of its own, so the model can miss the growth of an oxide that ends a real window. The cycles ended sooner only where they repeated exactly, or were very slow to integrate. Any others are marked as still changing if their deposit varied by over 5% plus 0.005 atoms a nm² in the last 30, unless they swing. A swing's mean can depend on the time steps. Bare foreign adatoms that are under 1e-20 a site name no solid, unless the face also holds islands of them, or bare carbon chains.", "crowding": "A fragment's binding weakens as in DFT's layers of it, or of one with the same two or more atoms other than H, and steeply beyond the densest, which a small cell can make too sharp for a large ligand. Any other, and NH3, is raised by the layer's spreading pressure times its van der Waals footprint, and if it's volatile by at most its binding. Any attraction in DFT's layers is left out, unless single atoms gather into islands. A gas with a calculated vapour pressure counts as volatile above 1e-4 Pa, a sharp switch that can itself start or stop the growth. Only this cycle's own layers lend their curves, so another cycle on this face may crowd the same fragment differently. A molecule that may lie on top of the layer takes almost no room, so one that evaporates slowly can pile up past a layer. A metal complex's saddle is raised as its reactants are, and any other by the mean of its two sides. There are no hydrogen bonds between unlike species, so NH3 and H2O are hindered too much. In 5678 of our rev-vdW-DF2 calculations of a fragment or a saddle in a layer of another, made after this rule was chosen, the mean rise was 0.52 eV, and 0.80 eV by this rule, whose mean error was 0.50 eV (77% of the rises' mean size). 40% of those layers were of O, CO, Cl or F, and 75% on pure metals. A full layer can jam, since a step's products need their whole size in it, which can give a false lack of growth. Growth can be very sensitive to those sizes: making one residue 7% smaller cut one cycle's a hundredfold, and giving fragments that differ only in H their own sizes, in place of one, moved some onsets by over 200 K, in several functionals alike. The model also assumes that H crowds only H, that bare metal atoms crowd only each other, that a co-reactant's own O, N, halogen, Si, B, Al or Zn species crowd only each other (but for O beside a halide or oxide precursor), and that all the rest crowd each other. In DFT's layers those groups do crowd each other. The assumption stands in for a real layer's defects and for reactions on top of it, so the groups' amounts can add up to more than a real face holds. One further run has a single group. Where a layer was calculated in two cells, and its lone fragment binds more strongly in the wider one than in the narrower, that gain is left out, as is any smaller repulsion."}, "checks_against_measurements": ["This model missed our pass mark against published processes (70% of each outcome right, and temperatures within 50 K, better than guessing their median and 75% in order). So did an earlier version, whose cases guided its changes. It ran at its own doses, on flat faces, and is fitted to no case, but wasn't built blind to any. Growth counted, self-limited or not, at any temperature that the paper tried, unless one foreign solid stayed favoured. The figures are rev-vdW-DF2's. Its new cases are too few for a pass. Of 6 processes that grew the metal, it grew it in 3, but all of those are just old cases with one more dose. In 6 that grew an oxide or a nitride, it grew no metal, but nothing else either. For 7 precursors, its temperatures of decomposition were a mean 219 K from the published ones (42% of the absolute temperature; +162 K with its sign), or 120 K (23%; +40 K) if their carbon can become graphite, against 85 K for guessing their median. Many of the published ones are only upper bounds, and one is disputed. On the old cases, which are no test of the changes, it grew the metal in 19 of the 24 that did (RPBE in 4, and rev-vdW-DF2 in 2 if every adsorbate crowds every other), and wrongly in 3 of the 11 that didn't. It was off by 78 K (16%; +58 K) in 18 lowest reported temperatures of growth, against 47 K for guessing, and by 267 K (50%; +255 K) in 8 of decomposition, or 126 K (24%; +37 K) with graphite, against 86 K. Temperatures outside 50 to 650 °C count as those ends, and without graphite 9 of the 15 precursors didn't decompose below 650 °C. Most of the processes that grew the metal burn the ligands of Ru, Rh or Ir, and none confirms the model's growth from a chloride, or of a silicide or an aluminide.", "Against the tabulated enthalpies of 26 whole reactions of 12 precursors (halides, carbonyls and RuO₄), for each molecule of precursor, the mean absolute error was 1.57 eV (47% of the mean size) in rev-vdW-DF2, 1.59 (47%) in r²SCAN+rVV10, 1.94 (57%) in optB88-vdW and 1.76 (52%) in RPBE. Every one was too far uphill in every method, so the methods' spread doesn't show this error. VASP repeated three of them in all but RPBE, and was a further 0.05 to 0.36 eV uphill (2% to 13% of the error). In rev-vdW-DF2, 93 differences between them of over 0.3 eV (5.1 on average) were 15% off, and 95% had the right sign. So rev-vdW-DF2 missed our pass mark (0.5 eV and 15%). For 3 that burn two precursors' ligands, the mean absolute error was 5.53 eV (8.9% of the mean size) in rev-vdW-DF2, 4.46 (7.1%) in r²SCAN+rVV10, 5.67 (9.1%) in optB88-vdW and 4.88 (7.8%) in RPBE. So rev-vdW-DF2 missed our pass mark (the same).", "Against 15 barriers of small molecules on Ru, Rh, Ir and NiAl, derived from measurements (three are those of functionals that match molecular beams, one of them RPBE), the mean absolute error was 0.41 eV (46% of the mean size) in rev-vdW-DF2, 0.50 (55%) in r²SCAN+rVV10, 0.35 (39%) in optB88-vdW and 0.16 (18%) in RPBE. On average rev-vdW-DF2 put the 7 from the gas 0.56 eV (77%) too low, the 5 splittings on the surface 0.29 eV (31%) too low and the 3 recombinations 0.28 eV (22%) too high. In rev-vdW-DF2, 29 differences between them of over 0.2 eV (0.87 on average) were 58% off, and 86% had the right sign. So rev-vdW-DF2 missed our pass mark (0.2 eV and 25%, with differences under 50% off and 85% right in sign). RPBE met it. Trends between faces are barely tested. No measured case had a halogen, a precursor or a large ligand, or was on Mo or a silicide.", "Against 9 binding energies of H, O and small molecules on Ru, Rh and Ir, derived from measurements, the mean absolute error was 0.33 eV (29% of the mean size) in rev-vdW-DF2, 0.49 (43%) in r²SCAN+rVV10, 0.33 (29%) in optB88-vdW and 0.29 (25%) in RPBE. In rev-vdW-DF2, all of them were too strong. RPBE's error is mostly that of NH₃ and two alkanes, which it binds too weakly or not at all. In rev-vdW-DF2, 7 differences between them of over 0.2 eV (0.61 on average) were 25% off, and 100% had the right sign. So rev-vdW-DF2 missed our pass mark (0.2 eV and 25%, with differences under 50% off and 85% right in sign). Trends between faces are barely tested. No measured case had a halogen, a precursor or a large ligand, or was on Mo or a compound."], "this_network": {"fragments": 56, "steps": {"with a saddle": 89, "with an estimated top": 3, "dropped, since a fragment of theirs falls apart by itself": 2}, "layers": 12}, "how_steps_are_given": "Each functional's list is the reaction energy and the barrier (electronic, in eV), and log10 of the rate constant per second at 200, 300 and 400 °C. All are for the bare face, and count from reactants that lie apart, so crowding changes them. A rate is the constant times each reactant's coverage, and a landing's is for one site at its dose's pressure. The bonds and the prefactor are rev-vdW-DF2's, and the prefactor goes with the electronic barrier at 300 °C. The lists of fastest steps rank only scissions, chosen transfers and desorption, and not additions or most other reverse steps, which may be faster.", "cycle": {"simulation": "rev-vdW-DF2's at 400 °C", "outcome": "no growth of Mo", "route": "A closed route for one unit of film, which doesn't run at any useful rate. It's pieced together from the commonest steps in any of that simulation's cycles, with a preference for taking up a co-reactant and for ordinary by-products.", "net": {"reaction": "MoF5(g) + 5/3 (CH3)2NNH2(g) → Mo(s) + 5/3 CH3NCH2(g) + 5/6 N2(g) + 5 HF(g)", "electronic energy, and free energy at 200, 300 and 400 °C with each gas at 1 bar, in eV": {"rev-vdW-DF2": [1.55, -1.97, -2.63, -3.3], "r²SCAN+rVV10": [2.07, -1.45, -2.11, -2.77], "optB88-vdW": [1.77, -1.75, -2.41, -3.08], "RPBE": [1.02, -2.5, -3.16, -3.83]}, "agreement": "The functionals agree on the sign at 300 °C, where they differ by up to 1.05 eV, or 41% of its mean size.", "by_other_methods": {"about": "Enthalpy at 298 K, partly from measurement. The gases and the solid's free atoms are in each method, in Gaussians, with rev-vdW-DF2's vibrations. The atoms condense by their elements' measured enthalpies of sublimation (CRC Handbook, 2000), and a compound forms from its elements in rev-vdW-DF2. It has no spin–orbit coupling, whose lowering of a heavy atom would put deposition further downhill. No rate or simulation uses it. Against the tabulated enthalpies of 12 reductions of gaseous halides and oxides by H₂, the mean absolute error was 0.46 eV (20% of the mean size) in ωB97M-V, 0.55 (23%) in ωB97M(2) and 0.35 (15%) in CCSD(T). So ωB97M-V missed our pass mark (0.5 eV and 15%). On the 26 reactions by which the slabs' methods were checked, the mean absolute error was 0.72 eV (21% of the mean size) in ωB97M-V, 0.85 (25%) in ωB97M(2) and 0.32 (9.4%) in CCSD(T). On the 3 that burn ligands, the mean absolute error was 1.68 eV (2.7% of the mean size) in ωB97M-V, 1.68 (2.7%) in ωB97M(2) and 0.32 (2.1%) in CCSD(T) (on the 1 that gave a value). No scored case had Rh or Ir.", "enthalpy_at_25_°C_eV": {"CCSD(T)": -1.13, "ωB97M-V": -0.37, "ωB97M(2)": -0.32}}}, "doses": [{"dose": "MoF5", "sum": "MoF5(g) → Mo(s) + 5 F*", "steps": [{"step": "MoF5(g) → MoF5*", "rev-vdW-DF2": [-4.0, 0.0, 3.8, 3.7, 3.7], "r²SCAN+rVV10": [-4.52, 0.0, 3.6, 3.7, 3.7], "optB88-vdW": [-4.08, 0.0, 3.8, 3.7, 3.7], "RPBE": [-2.62, 0.0, 3.8, 3.7, 3.7]}, {"step": "MoF5* → MoF4* + F*, with no saddle by assumption", "note": "Many starts of MoF5* fell apart as they relaxed on the learned potential PET-MAD, so the simulation lets it split and rejoin with no saddle, beside any path that has one. DFT didn't test that.", "reaction_energy_eV": {"rev-vdW-DF2": -0.63, "r²SCAN+rVV10": -0.6, "optB88-vdW": -0.64, "RPBE": -0.44}}, {"step": "MoF4* → MoF3* + F*", "rev-vdW-DF2": [-0.1, 0.51, 7.5, 8.5, 9.1], "r²SCAN+rVV10": [-0.07, 0.53, 7.3, 8.3, 9.0], "optB88-vdW": [-0.1, 0.49, 7.7, 8.6, 9.3], "RPBE": [-0.23, 0.56, 7.0, 8.0, 8.7], "bonds_at_the_saddle": "Mo–F 2.97 Å", "log10_prefactor": 12.9}, {"step": "MoF3* → MoF2* + F*", "rev-vdW-DF2": [-0.44, 0.35, 9.0, 9.7, 10.1], "r²SCAN+rVV10": [-0.51, 0.34, 9.2, 9.8, 10.2], "optB88-vdW": [-0.47, 0.33, 9.2, 9.8, 10.3], "RPBE": [-0.25, 0.53, 7.1, 8.1, 8.8], "bonds_at_the_saddle": "Mo–F 2.26 Å", "log10_prefactor": 12.8}, {"step": "MoF2* → MoF* + F*", "rev-vdW-DF2": [0.3, 0.93, 4.0, 5.7, 6.9], "r²SCAN+rVV10": [0.25, 0.94, 3.9, 5.6, 6.8], "optB88-vdW": [0.3, 0.93, 4.0, 5.7, 7.0], "RPBE": [0.15, 0.79, 5.5, 6.9, 8.0], "bonds_at_the_saddle": "Mo–F 2.29 Å", "log10_prefactor": 13.9}, {"step": "MoF* → Mo* + F*", "rev-vdW-DF2": [0.16, 0.58, 6.5, 7.6, 8.3], "r²SCAN+rVV10": [0.12, 0.62, 6.1, 7.2, 8.0], "optB88-vdW": [0.13, 0.55, 6.8, 7.8, 8.5], "RPBE": [0.41, 0.72, 5.0, 6.3, 7.3], "bonds_at_the_saddle": "Mo–F 2.80 Å", "log10_prefactor": 12.7}, {"step": "Mo* → Mo(s)", "reaction_energy_eV": {"rev-vdW-DF2": -1.12, "r²SCAN+rVV10": -1.18, "optB88-vdW": -1.03, "RPBE": -0.99}}]}, {"dose": "(CH3)2NNH2", "sum": "5/3 (CH3)2NNH2(g) + 5 F* → 5/3 CH3NCH2(g) + 5/6 N2(g) + 5 HF(g)", "steps": [{"step": "(CH3)2NNH2(g) → (CH3)2NNH2*", "times": "5/3", "rev-vdW-DF2": [-1.78, 0.0, 5.0, 5.0, 4.9], "r²SCAN+rVV10": [-1.97, 0.0, 5.0, 5.0, 4.9], "optB88-vdW": [-1.8, 0.0, 5.0, 5.0, 4.9], "RPBE": [-0.61, 0.0, 5.0, 4.8, 4.2]}, {"step": "(CH3)2NNH2* → N(CH3)2* + NH2*", "times": "5/3", "rev-vdW-DF2": [-2.32, 0.34, 10.8, 11.3, 11.7], "r²SCAN+rVV10": [0.45, 9.6, 10.3, 10.8], "optB88-vdW": [-2.35, 0.29, 11.3, 11.7, 12.0], "RPBE": [-2.22, 0.32, 10.9, 11.4, 11.8], "bonds_at_the_saddle": "N–N 1.84 Å", "log10_prefactor": 14.3}, {"step": "N(CH3)2* → CH3NCH2* + H*", "times": "5/3", "rev-vdW-DF2": [-0.8, 0.67, 7.1, 8.1, 8.8], "r²SCAN+rVV10": [-0.91, 0.65, 7.3, 8.3, 8.9], "optB88-vdW": [-0.7, 0.78, 5.9, 7.1, 8.0], "RPBE": [-0.68, 0.76, 6.1, 7.3, 8.1], "bonds_at_the_saddle": "C–H 1.40 Å", "log10_prefactor": 14.0}, {"step": "CH3NCH2* → CH3NCH2(g)", "times": "5/3", "rev-vdW-DF2": [2.67, 2.67, -10.3, -5.4, -2.0], "r²SCAN+rVV10": [2.92, 2.92, -13.1, -7.7, -4.0], "optB88-vdW": [2.59, 2.59, -9.5, -4.8, -1.5], "RPBE": [1.6, 1.6, 1.0, 3.9, 5.9], "log10_prefactor": 18.0}, {"step": "NH2* → NH* + H*", "times": "5/3", "rev-vdW-DF2": [-0.92, 0.52, 9.3, 10.0, 10.5], "r²SCAN+rVV10": [-1.03, 0.5, 9.5, 10.1, 10.6], "optB88-vdW": [-0.89, 0.59, 8.5, 9.3, 9.9], "RPBE": [-0.81, 0.62, 8.2, 9.1, 9.7], "bonds_at_the_saddle": "N–H 1.27 Å", "log10_prefactor": 14.5}, {"step": "NH* → H* + N*", "times": "5/3", "rev-vdW-DF2": [-0.2, 1.16, 2.6, 4.5, 5.9], "r²SCAN+rVV10": [-0.25, 1.21, 2.1, 4.1, 5.5], "optB88-vdW": [-0.2, 1.22, 2.0, 4.0, 5.4], "RPBE": [-0.2, 1.19, 2.4, 4.3, 5.7], "bonds_at_the_saddle": "N–H 1.30 Å", "log10_prefactor": 14.8}, {"step": "F* + H* → HF*", "times": "5", "rev-vdW-DF2": [1.68, 1.78, -4.8, -1.6, 0.7], "r²SCAN+rVV10": [1.88, 1.99, -7.1, -3.4, -0.9], "optB88-vdW": [1.73, 1.84, -5.5, -2.2, 0.2], "RPBE": [1.46, 1.62, -3.2, -0.2, 1.9], "bonds_at_the_saddle": "F–H 1.16 Å", "log10_prefactor": 14.1}, {"step": "HF* → HF(g)", "times": "5", "rev-vdW-DF2": [0.32, 0.32, 10.9, 11.4, 11.7], "r²SCAN+rVV10": [0.41, 0.41, 9.9, 10.6, 11.0], "optB88-vdW": [0.32, 0.32, 10.8, 11.3, 11.6], "RPBE": [0.05, 0.05, 13.0, 13.1, 13.1], "log10_prefactor": 14.2}, {"step": "2 N* → N2*", "times": "5/6", "rev-vdW-DF2": [1.97, 2.59, -13.7, -8.9, -5.6], "r²SCAN+rVV10": [2.1, 2.78, -15.8, -10.7, -7.0], "optB88-vdW": [2.07, 2.63, -14.1, -9.3, -5.8], "RPBE": [2.01, 2.6, -13.8, -9.0, -5.6], "bonds_at_the_saddle": "N–N 1.82 Å", "log10_prefactor": 13.8}, {"step": "N2* → N2(g)", "times": "5/6", "rev-vdW-DF2": [1.61, 1.61, -0.6, 2.4, 4.4], "r²SCAN+rVV10": [1.8, 1.8, -2.6, 0.7, 3.0], "optB88-vdW": [1.5, 1.5, 0.6, 3.3, 5.2], "RPBE": [0.78, 0.78, 8.3, 9.7, 10.6], "log10_prefactor": 16.5}]}]}, "competing_reactions": {"fastest_steps_of_each_reactant_and_ligand": {"MoF5*": [{"step": "MoF5* → MoF4* + F*", "rev-vdW-DF2": [-0.63, 0.09, 11.3, 11.4, 11.6], "r²SCAN+rVV10": [-0.6, 0.08, 11.4, 11.6, 11.7], "optB88-vdW": [-0.64, 0.09, 11.3, 11.5, 11.6], "RPBE": [-0.44, 0.13, 10.9, 11.1, 11.3], "bonds_at_the_saddle": "Mo–F 2.15 Å", "log10_prefactor": 12.3}, {"step": "MoF5* → MoF5(g)", "rev-vdW-DF2": [4.0, 4.0, -23.3, -16.0, -11.0], "r²SCAN+rVV10": [4.52, 4.52, -28.8, -20.6, -14.8], "optB88-vdW": [4.08, 4.08, -24.1, -16.7, -11.6], "RPBE": [2.62, 2.62, -8.6, -3.9, -0.6], "log10_prefactor": 19.2}], "(CH3)2NNH2*": [{"step": "(CH3)2NNH2* → N(CH3)2* + NH2*", "values": "as above"}, {"step": "(CH3)2NNH2* → CH3N(CH2)NH2* + H*", "rev-vdW-DF2": [-0.79, 0.5, 8.8, 9.4, 9.9], "r²SCAN+rVV10": [-0.89, 0.52, 8.5, 9.3, 9.8], "optB88-vdW": [-0.68, 0.58, 7.9, 8.7, 9.3], "RPBE": [-0.56, 0.63, 7.3, 8.2, 8.9], "bonds_at_the_saddle": "C–H 1.43 Å", "log10_prefactor": 13.8}, {"step": "(CH3)2NNH2* → (CH3)2NNH2(g)", "rev-vdW-DF2": [1.78, 1.78, -0.2, 3.0, 5.1], "r²SCAN+rVV10": [1.97, 1.97, -2.2, 1.3, 3.7], "optB88-vdW": [1.8, 1.8, -0.4, 2.7, 4.9], "RPBE": [0.61, 0.61, 12.3, 13.1, 13.1], "log10_prefactor": 18.6}]}, "the_precursor_alone": {"about": "One dose and purge of the precursor on the clean face at 400 °C, in rev-vdW-DF2's simulation.", "gases_given_off_less_taken_up_per_nm2": {"MoF5(g)": -5.7, "MoF4(g)": 1.6, "MoF6(g)": 1.3}, "left_on_each_nm2": {"F*": 14}, "doubt": "For its gases to leave at 400 °C, the model's crowding has to weaken their binding: MoF4's by at least 1.6 eV. On a real face they may stay, or react in another way.", "one_of_its_routes": "MoF5(g) → 1/2 MoF6(g) + 1/2 MoF4(g)", "steps": [{"step": "MoF5(g) → MoF5*", "values": "as above"}, {"step": "MoF5* → MoF4* + F*, with no saddle by assumption", "times": "1/2", "values": "as above"}, {"step": "MoF5* + F* → MoF6*", "times": "1/2", "rev-vdW-DF2": [1.88, -13.0, -8.2, -4.9], "r²SCAN+rVV10": [1.93, -12.4, -7.8, -4.5], "optB88-vdW": [1.82, -11.8, -7.3, -4.1], "RPBE": [1.62, 1.92, -6.4, -2.8, -0.3], "bonds_at_the_saddle": "Mo–F 3.35 Å", "log10_prefactor": 14.0}, {"step": "MoF6* → MoF6(g)", "times": "1/2", "rev-vdW-DF2": [2.59, 2.59, -11.7, -7.1, -3.8], "r²SCAN+rVV10": [3.37, 3.37, -20.0, -13.9, -9.7], "optB88-vdW": [2.81, 2.81, -14.0, -8.9, -5.4], "RPBE": [1.46, 1.46, 0.3, 2.9, 4.6], "log10_prefactor": 15.7}, {"step": "MoF4* → MoF4(g)", "times": "1/2", "rev-vdW-DF2": [4.34, 4.34, -26.1, -18.2, -12.7], "r²SCAN+rVV10": [4.5, 4.5, -27.8, -19.6, -13.9], "optB88-vdW": [4.35, 4.35, -26.2, -18.3, -12.8], "RPBE": [2.77, 2.77, -9.4, -4.5, -1.0], "log10_prefactor": 19.9}]}, "by_thermodynamics": {"about": "Each reactant's most favourable overall reaction by itself or with the film, whatever its rate, among the calculated solids and this network's gases, by rev-vdW-DF2's free energy at 300 °C.", "MoF5": {"reaction": "MoF5(g) → 1/6 Mo(s) + 5/6 MoF6(g)", "electronic energy, and free energy at 200, 300 and 400 °C with each gas at 1 bar, in eV": {"rev-vdW-DF2": [-0.58, -0.21, -0.13, -0.06], "r²SCAN+rVV10": [-0.43, -0.06, 0.01, 0.08], "optB88-vdW": [-0.53, -0.16, -0.09, -0.02], "RPBE": [-0.28, 0.09, 0.17, 0.24]}, "agreement": "The functionals disagree on the sign at 300 °C, where they differ by up to 0.30 eV."}, "(CH3)2NNH2": {"reaction": "8 Mo(s) + (CH3)2NNH2(g) → 2 Mo2C(s) + 2 Mo2N(s) + 4 H2(g)", "electronic energy, and free energy at 200, 300 and 400 °C with each gas at 1 bar, in eV": {"rev-vdW-DF2": [-3.04, -5.58, -5.91, -6.26], "r²SCAN+rVV10": [-2.55, -5.09, -5.43, -5.77], "optB88-vdW": [-3.06, -5.6, -5.93, -6.28], "RPBE": [-1.41, -3.95, -4.28, -4.63]}, "agreement": "The functionals agree on the sign at 300 °C, where they differ by up to 1.65 eV, or 31% of its mean size."}}, "decomposition_in_the_gas": {"method": "Single points in Gaussian bases in our DFT code, on PBE0-D3(BJ) structures, for the single steps that a search with the learned potential OrbMol-v2 found likeliest. Saddles have transition-state theory's rates, and bonds that break without one a ceiling, from rejoining at every collision. The rates are for 10 Pa of the vapour in 100 Pa of N2, and are forward ones alone, so less is lost where the products rejoin. Surfaces, chains and routes of several steps aren't counted, and can be far faster. Against 5 measured rates of silanes' and aluminium alkyls' eliminations at high pressure, the rates were off by a mean factor of 18.1 in ωB97M-V, 19.8 in PBE0-D3(BJ) and 86.0 in r²SCAN-D4. As free-energy barriers, in ωB97M-V, 8 differences between them of over 0.2 eV (0.68 on average) were 29% off, and 100% had the right sign. So ωB97M-V missed our pass mark (tenfold, with differences under 50% off and 85% right in sign). No transition metal's rate was checked, nor the slowing at low pressure. These rates aren't in the simulation.", "MoF5": {"fastest_at_400_°C": "MoF5 → MoF4 + F", "log10 of a ceiling on the calculated channels' forward rate per second at 200, 300 and 400 °C": {"ωB97M-V": [-25.5, -18.1, -12.9], "PBE0-D3(BJ)": [-25.1, -17.8, -12.7], "r²SCAN-D4": [-29.7, -21.5, -15.8], "ωB97M(2)": [-26.7, -18.9, -13.6], "CCSD(T)": [-25.3, -17.9, -12.8]}, "notes_on_the_results": {"doubts": ["The splitting of Mo2F10 or Mo3F15 isn't counted as decomposition. In ωB97M-V, 0.483% of the formula units in 10 Pa are single MoF5 at 100 °C, and 100% at 400 °C. The total lacks their reactions with each other, and the oligomers' own channels."]}}, "(CH3)2NNH2": {"fastest_at_400_°C": "(CH3)2NNH2 → N(CH3)2 + NH2", "log10 of a ceiling on the calculated channels' forward rate per second at 200, 300 and 400 °C": {"ωB97M-V": [-9.6, -4.9, -1.7], "PBE0-D3(BJ)": [-8.5, -4.0, -1.1], "r²SCAN-D4": [-6.3, -2.5, 0.1], "ωB97M(2)": [-10.2, -5.3, -2.0], "CCSD(T)": [-9.4, -4.7, -1.6]}}}}, "simulated_growth": {"about": "Simulated every 25 °C. Growth is the metal's atoms a nm² in the last cycle, and counts from 0.15. It's unlimited, as in chemical vapour deposition, if it's over 30 or if a dose of the precursor by itself still deposits over a quarter as much after 200 to 1,900 s of it, on the shared steps, which lack any traps or routes that this cycle's add. That deposit may then still be changing, by tenfold or more. What one reactant deposits otherwise is named at about that share, and etching is a net loss of the metal. Such rates assume an endless supply of gas. Self-limited growth needn't be saturated, since the cycle may clear the residues that stop a reactant by itself. A window is where growth is self-limited, the metal's share of the deposit is within 9 at.% of the film's, the precursor doesn't go on depositing with its residues, and no foreign solid is named. One is named only if it's favoured at the end of every dose (in unlimited growth, of the precursor's), among the elements and the incomplete set of compounds, nearly all binary, that were calculated. The face also has to hold over one atom a nm² of each of its foreign elements, even if only in whole ligands, so a solid may be favoured within a window too. Of several, the one that gains most for each of its atoms is named, though another may be more stable. Where the cycles swing, and no solid passes that test in all of them, one that passes it in over half of them is named. All four functionals put every checked deposition from a halide, a carbonyl or RuO4 too far uphill, by about half of its enthalpy's mean size, so a lack of growth, or etching, may be false even where they agree.", "doubt": "MoF4 leaves as fast as its vapour pressure in the model allows at 100 °C in rev-vdW-DF2; 175 to 225 °C in r²SCAN+rVV10; 150 to 175 °C in optB88-vdW. That rate is an upper bound, and the pressure can be several powers of ten off, so any etching, onset or end of growth there is unsure. Up to 400 °C the film is etched as MoF4 in only some functionals (375 to 400 °C in RPBE), so that may be their error.", "rev-vdW-DF2": {"outcomes": {"50 °C": "no growth of Mo", "75 °C": "no growth of Mo, with solid MoC favoured", "100 to 475 °C": "no growth of Mo", "500 to 650 °C": "no growth of Mo, with solid C favoured"}, "°C": [100, 150, 200, 250, 300, 350, 400], "Mo in a cycle": [0, 0, 0, 0, 0, 0, 0], "Mo from the precursor alone": [0, 0, 0, 0, 0, 0, 0], "at_400_°C_where_the_cycles_give_no_growth": {"left_on_each_nm2": {"F*": 14}}}, "r²SCAN+rVV10": {"outcomes": {"50 to 150 °C": "no growth of Mo", "175 to 200 °C": "unlimited growth", "225 to 400 °C": "no growth of Mo, with solid MoF3 favoured", "425 to 650 °C": "no growth of Mo"}, "°C": [100, 150, 200, 250, 300, 350, 400], "Mo in a cycle": [0, 0.096, 0.7, 0, 0, 0, 0], "Mo from the precursor alone": [0.011, 0.073, 0.73, 0, 0, 0, 0], "at_150_°C_where_the_cycles_give_no_growth": {"left_on_each_nm2": {"F*": 9.5, "H*": 2.6, "MoF5*": 1.1, "N*": 0.83}, "most_limiting_step": "MoF5* + F* → MoF6*, in the dose and purge of MoF5. Made ten times faster both ways, it raises the growth a few cycles later from 0.096 to 0.61, the most of 10 tried that pile up no residue. Over the last 20 of 200 more cycles the mean growth is 0.61 with that haste, and 0.097 without."}}, "optB88-vdW": {"outcomes": {"50 to 125 °C": "no growth of Mo", "150 °C": "unlimited growth", "175 °C": "no growth of Mo", "200 to 400 °C": "no growth of Mo, with solid MoF3 favoured", "425 °C": "no growth of Mo", "450 to 650 °C": "no growth of Mo, with solid C favoured"}, "°C": [100, 150, 200, 250, 300, 350, 400], "Mo in a cycle": [0.011, 0.27, 0, 0, 0, 0, 0], "Mo from the precursor alone": [0.021, 0.23, 0, 0, 0, 0, 0], "where_the_layer_swings_from_cycle_to_cycle_so_that_the_last_ones'_mean_is_given": "550 to 600 °C", "at_125_°C_where_the_cycles_give_no_growth": {"left_on_each_nm2": {"F*": 8.7, "N*": 7.2, "MoF4*": 0.79, "MoF5*": 0.59}, "most_limiting_step": "MoF5* + F* → MoF6*, in the dose and purge of MoF5. Made ten times faster both ways, it raises the growth a few cycles later from 0.09 to 0.49, the most of 5 tried that pile up no residue. Over the last 20 of 200 more cycles the mean growth is 0.49 with that haste, and 0.09 without."}}, "RPBE": {"outcomes": {"50 to 325 °C": "no growth of Mo", "350 °C": "no growth of Mo, with solid C favoured", "375 °C": "etching, with solid C favoured", "400 to 500 °C": "etching, with solid Mo2C favoured", "525 to 650 °C": "etching, with solid C favoured"}, "°C": [100, 150, 200, 250, 300, 350, 400], "Mo in a cycle": [0, 0, 0, 0, 0, 0, -0.74], "Mo from the precursor alone": [0, 0, 0, 0, 0, 0, -0.5], "still_changing_in_the_last_cycle": "500 to 650 °C", "at_350_°C_where_the_cycles_give_no_growth": {"left_on_each_nm2": {"F*": 13, "N*": 1.4, "C2*": 0.6, "C*": 0.13}}}, "rev-vdW-DF2, if every adsorbate crowds every other": {"50 to 550 °C": "no growth of Mo", "575 to 650 °C": "no growth of Mo, with solid C favoured"}, "rev-vdW-DF2, if a metal atom can join or leave the film with one halogen, as at a kink": {"50 °C": "no growth of Mo", "75 °C": "no growth of Mo, with solid MoC favoured", "100 to 450 °C": "no growth of Mo", "475 to 650 °C": "no growth of Mo, with solid C favoured"}}, "one_simulated_cycle": {"about": "Cycle 100 of rev-vdW-DF2's simulation at 400 °C, on each nm². Only the largest amounts are given.", "doses": [{"dose": "MoF5", "gases_given_off_less_taken_up": {"MoF5(g)": -2.5, "MoF4(g)": 1.3, "MoF6(g)": 1.3}, "left_after_its_purge": {"F*": 14}}, {"dose": "(CH3)2NNH2", "gases_given_off_less_taken_up": {}, "left_after_its_purge": {"F*": 14}}]}, "simulated_window_up_to_400_°C": {"rev-vdW-DF2": "none", "r²SCAN+rVV10": "none", "optB88-vdW": "none", "RPBE": "none", "agreement": "No functional has one.", "rev-vdW-DF2, if every adsorbate crowds every other": "none", "rev-vdW-DF2, if a metal atom can join or leave the film with one halogen, as at a kink": "none"}}